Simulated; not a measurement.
{"formula": "RbMgMoCl6", "space_group": "P312", "property": "orbital make-up of the electronic states", "method": {"name": "r²SCAN+U+rVV10 (U = 2.7 eV on Mo), with Löwdin's projections of the states", "program": "our DFT code", "known_error": "In our tests on eleven compounds of Cr to Ni, VASP's U, which acts on other orbitals than our DFT code's, gave the d states 1 to 9 points more of the valence edge, in one made the lowest empty state another band's, and moved the d states' centre up by up to 0.4 eV and the anion's p down by up to 0.6 in the five where those were compared, while another choice of orbitals often changes a share by 10 to 60% of itself."}, "notes": ["Our DFT code projects the states on free atoms' orbitals, made orthogonal by Löwdin's method, and our own script averages over energy, so counts and shares are approximate.", "A shell's centre is the mean energy of the middle 80% of its filled states, over all its element's atoms, and its marks are the means around their 10% and 90% points. Its count includes its share of the bonds, so a formally empty shell has one too.", "Energies are from the valence-band top, and states are counted down to −17 eV. A shell may have gaps between its marks, so its centre is a mean and needn't be a level. Weight in a distant band can pull a mark far out, and the centre too.", "The U lowers the filled states of the shell that it acts on and raises the empty ones, so these figures depend on its size.", "The shares of the highest filled and the lowest empty state are means over any states that are degenerate with them. Those within 0.3 eV can differ, since a flatter band nearby can outweigh that state.", "The rest of the states lies in shells that aren't named, such as most elements' outer s, or in no orbital, as between the atoms. Most metals' empty p shells aren't projected on, so their neighbours' counts and shares take in part of that weight.", "These states are calculated without spin–orbit coupling, which would split Rb 4p.", "The remaining notes are on the crystal's structure and ground state.", "r²SCAN+U+rVV10 can choose the wrong magnetic order, or give one to a crystal that really has none."], "caution": "The crystal's structure or ground state is in some doubt; see the notes after the results.", "structure": {"cell": {"a": 6.407, "c": 7.309}, "sites": [["Rb", "1a", 0, 0, 0], ["Mg", "1d", "1/3", "2/3", 0.5], ["Mo", "1f", "2/3", "1/3", 0.5], ["Cl", "6l", 0.3644, 0.0028, 0.6929]], "relaxed_in": "r²SCAN+U+rVV10 (U = 2.7 eV on Mo)", "starting_structure": "a calculated one from the Alexandria database"}, "values": {"filled_shells": {"Rb 4p": {"electrons_per_atom": 6.0, "centre_eV": -9.15, "lower_mark_eV": -9.2, "upper_mark_eV": -9.1}, "Mo 4d": {"electrons_per_atom": 4.5, "centre_eV": -2.46, "lower_mark_eV": null, "upper_mark_eV": -0.1}, "Cl 3p": {"electrons_per_atom": 5.6, "centre_eV": -2.22, "lower_mark_eV": -3.7, "upper_mark_eV": -1.0}}, "shares_within_0.3_eV_of_the_valence_band_top_percent": {"Cl 3p": 54, "Mo 4d": 44, "the rest": 2}, "shares_within_0.3_eV_of_the_conduction_band_bottom_percent": {"Mo 4d": 61, "Cl 3p": 29, "the rest": 10}, "shares_of_the_highest_filled_state_percent": {"Cl 3p": 56, "Mo 4d": 43, "the rest": 1}, "shares_of_the_lowest_empty_state_percent": {"Mo 4d": 62, "Cl 3p": 28, "the rest": 10}, "other_spins_edge_below_the_valence_band_top_eV": 1.01, "other_spins_edge_above_the_conduction_band_bottom_eV": 0.37, "top_and_bottom_have_opposite_spins": false}, "ground_state": {"method": "r²SCAN+U+rVV10", "program": "our DFT code", "energy_above_hull_meV_per_atom": 14, "magnetic_order": "ferromagnetic", "kind_of_order_is_decided_in_this_method": false}, "notes_on_the_results": {"notes": ["Part of Mo 4d lies far down, among the s bands, which pull its lower mark down to −6.1 eV, so that isn't given as a value.", "The highest energy at which Rb 4p holds most of the states is −9.09 eV, and the next band begins 4.60 eV above that.", "The remaining notes are on the crystal's structure and ground state.", "The magnetic order is undecided, since the lowest states are too close to rank with confidence.", "The gap depends on the order: in r²SCAN+U+rVV10 and on the same k-points, another state, with opposed spins and no net moment, has a gap that is 0.09 eV wider.", "The gap in r²SCAN+U+rVV10 may be too narrow, but a U on Mo or W can also open a gap in a crystal that is really a metal."]}, "run_times": {"this_property": ["Our DFT code, r²SCAN+U+rVV10 single point with density of states (9 atoms, 100 k-points, 800-point k-mesh for the density of states, spin-polarised): 47 s on 16 vCPUs (Intel Xeon)."]}}